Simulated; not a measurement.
{"formula": "Sr2Pd6GaAs", "space_group": "R-3m", "property": "electric field gradients and quadrupole couplings", "method": {"name": "r²SCAN", "program": "dft", "known_error": "In our tests on 74 crystals, 83 quadrupole couplings of various elements lay typically 10% from the measured ones, and within 25% four times in five, though small ones can be far off."}, "notes": ["The gradients are for atoms at rest. Vzz is the tensor's principal value of largest size. A coupling is the size of eQVzz/h, for the isotope's tabulated quadrupole moment Q (Stone, IAEA, INDC(NDS)-0833, 2021)."], "caution": "Some of these results are doubtful; see the notes after them.", "structure": {"cell": {"a": 6.611, "c": 16.748}, "sites": [["Sr", "6c", 0, 0, 0.2809], ["Pd", "18h", 0.1375, 0.8625, 0.1135], ["Ga", "3a", 0, 0, 0], ["As", "3b", 0, 0, 0.5]], "relaxed_in": "r²SCAN", "starting_structure": "a calculated one from the Alexandria database"}, "values": {"sites": {"Sr": {"Vzz_1e21_V_per_m2": -2.59, "asymmetry": 0.0, "isotope": "87Sr", "quadrupole_coupling_size_MHz": 19.1, "highest_NQR_line_MHz": 3.19}, "Pd": {"Vzz_1e21_V_per_m2": null}, "Ga": {"Vzz_1e21_V_per_m2": -16.3, "asymmetry": 0.0, "isotope": "69Ga", "quadrupole_coupling_size_MHz": 67.2, "highest_NQR_line_MHz": 33.6}, "As": {"Vzz_1e21_V_per_m2": 6.0, "asymmetry": 0.0, "Vzz_axis": "along c", "isotope": "75As", "quadrupole_coupling_size_MHz": 45.1, "highest_NQR_line_MHz": 22.6}}}, "ground_state": {"method": "r²SCAN", "program": "dft", "energy_above_hull_meV_per_atom": 68, "magnetic_order": "none"}, "notes_on_the_results": {"notes": ["In 10²¹ V/m², Vzz comes out as −9.88 (asymmetry 0.73) at Pd. That isn't given as a value, since it's what is left of large parts that cancel, on which our codes have disagreed.", "By Löwdin's projections, As's p orbital along the axis of Vzz holds 1.26 electrons, and the two across it 1.25 each on average. These counts move charge from anions to cations, so they compare only between sites with like neighbours, and to about 0.03 electron. In our tests an imbalance of under 0.2 electron followed the gradient poorly.", "At Sr and Ga, a coarser mesh of k-points may change the gradient by up to a quarter, or by 0.04 × 10²¹ V/m² where it is small.", "The remaining notes are on the crystal's structure and ground state.", "The ground state's bands, in r²SCAN, touch or overlap only slightly, and that functional can close a real gap."]}, "run_times": {"this_property": ["r²SCAN single point with electric field gradients, 2 runs (10 atoms): 9 s (1,024 k-points) and 15 s (2,000 k-points) on 16 vCPUs (AMD EPYC).", "r²SCAN single point (10 atoms, 432 k-points): 21 s on 4 vCPUs (AMD EPYC).", "Together these used 7.8 vCPU-minutes."]}}